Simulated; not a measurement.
{"formula": "BaMg2GaGe", "space_group": "I4mm", "property": "electric field gradients and quadrupole couplings", "method": {"name": "r²SCAN", "program": "dft", "known_error": "In our tests on 74 crystals, 83 quadrupole couplings of various elements lay typically 10% from the measured ones, and within 25% four times in five, though small ones can be far off."}, "notes": ["The gradients are for atoms at rest. Vzz is the tensor's principal value of largest size. A coupling is the size of eQVzz/h, for the isotope's tabulated quadrupole moment Q (Stone, IAEA, INDC(NDS)-0833, 2021)."], "caution": "Some of these results are doubtful; see the notes after them.", "values": {"sites": {"Ba": {"Vzz_1e21_V_per_m2": 6.53, "asymmetry": 0.0, "isotope": "137Ba", "quadrupole_coupling_size_MHz": 37.3, "highest_NQR_line_MHz": 18.6}, "Mg": {"Vzz_1e21_V_per_m2": -0.66, "asymmetry": 0.3, "isotope": "25Mg", "quadrupole_coupling_size_MHz": 3.18, "highest_NQR_line_MHz": 0.936}, "Ga": {"Vzz_1e21_V_per_m2": 0.98, "asymmetry": 0.0, "Vzz_axis": "along c (towards a neighbouring Ge)", "isotope": "69Ga", "quadrupole_coupling_size_MHz": 4.05, "highest_NQR_line_MHz": 2.02}, "Ge": {"Vzz_1e21_V_per_m2": 5.84, "asymmetry": 0.0, "isotope": "73Ge", "quadrupole_coupling_size_MHz": 27.7, "highest_NQR_line_MHz": 4.61}}}, "structure": {"cell": {"a": 4.653, "c": 11.64}, "sites": [["Ba", "2a", 0, 0, 0], ["Mg", "4b", 0, 0.5, 0.2467], ["Ga", "2a", 0, 0, 0.3859], ["Ge", "2a", 0, 0, 0.6084]], "relaxed_in": "r²SCAN", "starting_structure": "a calculated one from the Open Quantum Materials Database"}, "ground_state": {"method": "r²SCAN", "program": "dft", "energy_above_hull_meV_per_atom": 0, "magnetic_order": "none"}, "notes_on_the_results": {"notes": ["By Löwdin's projections, Ga's p orbital along the axis of Vzz holds 0.88 electrons, and the two across it 1.02 each on average. These counts move charge from anions to cations, so they compare only between sites with like neighbours, and to about 0.03 electron. In our tests an imbalance of under 0.2 electron followed the gradient poorly.", "At Ba, Mg and Ge, a coarser mesh of k-points may change the gradient by up to a quarter, or by 0.04 × 10²¹ V/m² where it is small."]}, "run_times": {"this_property": ["r²SCAN single point with electric field gradients, 2 runs (5 atoms): 26 s (1,600 k-points) and 42 s (3,087 k-points) on 4 vCPUs (AMD EPYC).", "r²SCAN single point (5 atoms, 864 k-points): 26 s on 4 vCPUs (AMD EPYC).", "Together these used 6.3 vCPU-minutes."]}}